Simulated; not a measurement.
{"formula": "Ti3CrMn4", "space_group": "P4/mmm", "property": "magnetic ground state among collinear orders", "method": {"name": "r²SCAN", "program": "dft", "known_error": "On metals of V to Ni other than oxides and halides in our tests, it told rightly whether a magnet has a net moment or is an antiferromagnet in 82 of 96, made strong magnets' net moments 14% too large on average, and gave moments to 13 of 22 that have no magnetic order. Its competing phases and elements may have used any of our builds. Put on one zero, their energies agreed within 0.13 meV per atom in nine of ten, but about one magnetic run in fifty ended in another state."}, "notes": ["The moments are spins alone, and a site's is that within a sphere whose radius is about 0.4 of its atom's shortest bond.", "A label such as Ti1 counts that element's sites, in the structure's order.", "Moments that are too large can reverse the polarisation's sign, as they do in iron.", "r²SCAN puts the magnetic metals Cr, Fe and Co too low in energy beside many of their compounds, so one that has been made can seem unstable, most of all where that element is among its competing phases.", "In our tests r²SCAN made most magnetic metals' net moments too large, a few by over half. A weak moment can be several times too large, and even a large one may not be real.", "r²SCAN's large moments on Mn made several metals' volumes over 5% too large in our tests."], "caution": "Some of these results are doubtful; see the notes after them.", "values": {"magnetic_order": "ferrimagnetic", "kind_of_order_is_decided_in_this_method": true, "net_moment_μB_per_formula_unit": 2.84, "magnetisation_T": 0.3, "site_moments_μB": {"Ti1": -0.73, "Ti2": -0.88, "Cr": -2.89, "Mn1": 1.71, "Mn2": 3.04}, "spin_polarisation_at_fermi_level_percent": -46, "list_of_orders": [{"order": "the ground state's order (spins opposed in all of the Cr–Mn2 pairs at 2.60 Å, none of the Mn1–Mn1 pairs at 3.02 Å, none of the Mn1–Mn2 pairs at 3.06 Å and all of the Cr–Mn1 pairs at 5.02 Å)", "energy_meV_per_magnetic_atom": 0}, {"order": "spins opposed in all of the Cr–Mn2 pairs at 2.60 Å, 1/5 of the Mn1–Mn1 pairs at 3.02 Å, none of the Mn1–Mn2 pairs at 3.06 Å and all of the Cr–Mn1 pairs at 5.02 Å", "energy_meV_per_magnetic_atom": 18.1}, {"order": "spins opposed in all of the Cr–Mn2 pairs at 2.60 Å, none of the Mn1–Mn1 pairs at 3.02 Å, all of the Mn1–Mn2 pairs at 3.06 Å and none of the Cr–Mn1 pairs at 5.02 Å", "energy_meV_per_magnetic_atom": 52}]}, "structure": {"cell": {"a": 3.019, "c": 12.107}, "sites": [["Ti", "1a", 0, 0, 0], ["Ti", "2g", 0, 0, 0.2442], ["Cr", "1b", 0, 0, 0.5], ["Mn", "2h", 0.5, 0.5, 0.1249], ["Mn", "2h", 0.5, 0.5, 0.3776]], "relaxed_in": "r²SCAN", "starting_structure": "a calculated one from the Alexandria database"}, "ground_state": {"method": "r²SCAN", "program": "dft", "energy_above_hull_meV_per_atom": 15}, "notes_on_the_results": {"notes": ["By their coarse meshes of k-points, the list's energies can be several meV off.", "The polarisation is averaged over about 0.1 eV, and is negative since it favours the minority spin.", "Spins are opposed in all of the Cr–Mn2 pairs at 2.60 Å and in none of the Mn2–Mn2 pairs at 2.96 Å.", "This is the lowest state found from 33 collinear starts. The list's distances and energies, per Cr or Mn atom, are from rougher runs with fewer k-points, on the structure relaxed from parallel spins. Some spins of a parallel start turned over by themselves, so there is no relaxed parallel state to compare with. The list leaves out further states, from +208 up."]}}